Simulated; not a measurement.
{"title": "Dissociative adsorption, on bare Cu(111): InMe₃ dissociates at its bond to Me", "sort": "dissociative adsorption", "process": "Steps of this sort occur in chemical vapour and atomic layer deposition. These molecules and this surface are one of many combinations that were calculated for comparison, and need not be a working process.", "equation": "InMe₃ → InMe₂* + Me*", "notation": "A star marks what is bound to the surface. Me is methyl.", "surface": "bare Cu(111)", "molecules": ["InMe₃, trimethylindium (TMIn)"], "series": [{"series": "on several surfaces: InMe₃ dissociates at its bond to Me", "what_changes": "the surface", "here": "bare Cu(111)"}, {"series": "on bare Cu(111): MMe₃ dissociates at its bond to Me", "what_changes": "the central atom M", "here": "In"}], "method": {"slab": "The slab was cut from the bulk crystal, with 4 atomic layers. The lowest 2 are held at the bulk's places. The cell has r²SCAN+rVV10's own lattice constants. For this record DFT relaxed all but the 32 held atoms of the slab's 64 (Cu₆₄), in a periodic cell of 10.07 by 10.07 Å at 120° (0.88 nm²) that is 22.5 Å high.", "dft": "Plane-wave PAW DFT in our DFT code, with a cutoff of 510 eV (around which the plane waves fade out), a 4×4 mesh of k-points shifted from Γ by 0.5 and 0.5 of a step, Gaussian smearing of 0.2 eV and a dipole correction. Each gas is one molecule in a box, at the same cutoff. Structures were converged on r²SCAN+rVV10's own forces, to 0.03 eV/Å unless a doubt says otherwise, by our optimiser, in which a learned potential only chooses the next point. Each energy is then a single point with a search for lower electronic states, magnetic ones included. The values in rev-vdW-DF2 and RPBE are such single points on r²SCAN+rVV10's structures, and not those methods' own minima or saddles. RPBE has no dispersion term, so can put a state that dispersion binds, as it does a large adsorbed molecule, far too high.", "search": "Paths were searched with the potential PET-MAD (PET-MAD-S 1.6, learned from r²SCAN without spin), with D3(BJ) added. From 4 choices of reacting atoms it relaxed 213 poses with the bonds half made, tried to climb from 25 of them to saddles, and drove the bonds from 20 other starts, and found 20 paths, repeats included. The choices were of these sorts: over one Cu atom; with the molecule's In brought to a Cu atom bonded to nine Cu, and its C to a Cu atom bonded to nine Cu. A second learned potential made 134 further searches for saddles and relaxed 200 poses of the adsorbed gas. 4 of the lowest paths were then tried in DFT. The record gives one that runs downhill from the gas if there is one, and otherwise the lowest, preferring those without side reactions. A lower path, or another reaction altogether, may exist. Any barrier between the gas and the path's start wasn't searched for in DFT.", "zero_point_terms": "They are harmonic, from the vibrations of 15 atoms at and around the reacting bonds, with all the others held. Each is for r²SCAN+rVV10's own states, and needn't suit a method whose value is between others."}, "known_errors": ["This sort of step missed our check against measurements. Against 10 barriers from the gas to the dissociation of H₂, CH₄ and NH₃ on elemental metals, derived from experiments, r²SCAN+rVV10 was off by 0.34 eV on average (55% of their mean size), and too low in 9. Of 24 differences over 0.3 eV between those cases, r²SCAN+rVV10 had the right sign in 24, and was off by 0.26 eV (35%) on average. Most of the references are for a rigid face, where ours relaxes. That of H₂ on Ru is on the way in from the gas, where ours is a later saddle. No precursor was checked.", "In 97 random steps of this kind, searched with one potential, a second search with twice the tries found a path more than 0.1 eV lower, or one with no barrier, in 16, where barriers averaged 0.9 eV. Three slower ones hadn't ended, and neither search can find a mechanism that wasn't among its routes.", "On our structures, mostly of non-metals, VASP's single points repeated 133 of r²SCAN+rVV10's barriers to 0.008 eV on average (1% of their mean size), and 159 reaction energies to 0.012 eV (1%). A finer k-mesh moved such values by under 0.01 eV on average (under 1%), and by 0.17 eV at most.", "Energies are electronic ones, extrapolated to no smearing, with no zero-point, thermal or entropy terms and no spin–orbit coupling. They hold for this slab and coverage, and the slab's size wasn't varied for this case."], "reacting_bonds": {"site_and_mechanism": "with the molecule's In brought to a Cu atom bonded to nine Cu, and its C to a Cu atom bonded to nine Cu", "bonds_to_break": ["In65–C70"], "pairs_that_the_search_drew_together": ["In65–Cu60", "C70–Cu59"]}, "outcome": "No barrier was found along this path. DFT followed it downhill to the reacted state. It starts 1.14 eV below the reactants apart, with the gas's nearest atom 2.8 Å from one of the surface's. That took a rough scan of the bonds' lengths out of a shallow minimum, which rose by no more than 0.02 eV.", "values": [{"quantity": "barrier from the path's start to its end", "definition": "No saddle was found, in r²SCAN+rVV10. The other methods didn't test that.", "eV": {"r²SCAN+rVV10": 0.0}}, {"quantity": "adsorption energy", "definition": "The energy of the path's start less that of the reactants apart. It's negative where the gas binds, before it reacts. Only places near the reacting sites were searched.", "eV": {"r²SCAN+rVV10": -1.14, "rev-vdW-DF2": -0.8, "RPBE": 0.37}, "agreement": "The slab's 2 methods with dispersion agree on the sign, and span 0.34 eV, or 30% of r²SCAN+rVV10's value. RPBE, without dispersion, has the opposite sign to r²SCAN+rVV10.", "zero_point_term_to_add_eV": {"r²SCAN+rVV10": 0.0}}, {"quantity": "reaction energy", "definition": "The energy of the path's end less that of the reactants apart. It's negative where the step releases energy. The product is the minimum in which this path ends, and may not be the lowest.", "eV": {"r²SCAN+rVV10": -1.77, "rev-vdW-DF2": -1.31, "RPBE": -0.09}, "agreement": "The slab's 2 methods with dispersion agree on the sign, and span 0.46 eV, or 26% of r²SCAN+rVV10's value. RPBE, without dispersion, has the same sign as r²SCAN+rVV10.", "zero_point_term_to_add_eV": {"r²SCAN+rVV10": 0.0}}], "notes": ["A separate search over sites and conformers found no product of this equation alone that lies more than 0.05 eV below this path's."], "states": {"about": "All of these are r²SCAN+rVV10's, unless a key names another method. An atom's number is its place in the cell, and a bonded neighbour is any atom within about 1.3 times the sum of the covalent radii, which at a saddle can be a mere contact. Energies count from the surface before the step, with any arriving gas far away. Where a molecule has no bound empty level, its LUMO is a state of its box. A d band's centre is taken from 10 eV below the Fermi level to 5 eV above. The dipole is the whole cell's, and is positive where its positive end is on top.", "in_order": [{"state": "the surface before the step", "is": "a minimum", "bonded_neighbours_Å": {"Cu59": "9 Cu at 2.50 to 2.52", "Cu60": "9 Cu at 2.50 to 2.52"}, "bader_charges_e": {"Cu59": -0.03, "Cu60": -0.03}, "work_function_eV": 4.93, "d_band_centres_from_the_fermi_level_eV": {"Cu59": -2.64, "Cu60": -2.64}, "dipole_e_Å": 0.0}, {"state": "the arriving gas", "is": "a molecule of InC₃H₉", "lengths_Å": {"In65–C70": 2.17}, "bonded_neighbours_Å": {"In65": "C66 2.17, C70 2.17, C74 2.17", "C70": "H71 1.09, H72 1.09, H73 1.09, In65 2.17"}, "bader_charges_e": {"In65": 1.23, "C70": -0.38}, "homo_lumo_gap_eV": {"r²SCAN+rVV10": 4.75}}, {"state": "the path's start", "is": "a minimum", "energy_eV": -1.14, "lengths_Å": {"In65–C70": 2.22, "In65–Cu60": 2.83, "C70–Cu59": 3.05}, "bonded_neighbours_Å": {"Cu59": "9 Cu at 2.51 to 2.53, In65 2.83", "Cu60": "9 Cu at 2.50 to 2.53, In65 2.83", "In65": "C74 2.21, C66 2.21, C70 2.22, Cu64 2.83, Cu60 2.83, Cu59 2.83", "C70": "H72 1.09, H71 1.09, H73 1.10, In65 2.22"}, "bader_charges_e": {"Cu59": -0.02, "Cu60": -0.03, "In65": 1.08, "C70": -0.37, "sum over the atoms from the gas": -0.12}, "work_function_eV": 4.77, "dipole_e_Å": 0.08, "other_bonds_since_the_reactants": "Cu59–In65 and Cu64–In65 formed"}, {"state": "the path's end", "is": "a minimum", "energy_eV": -1.77, "lengths_Å": {"In65–C70": 4.59, "In65–Cu60": 2.84, "C70–Cu59": 2.22}, "bonded_neighbours_Å": {"Cu59": "C70 2.22, 9 Cu at 2.49 to 2.56", "Cu60": "9 Cu at 2.50 to 2.53, In65 2.84", "In65": "C74 2.18, C66 2.19, Cu61 2.65, Cu64 2.66, Cu60 2.84", "C70": "H73 1.10, H72 1.10, H71 1.10, Cu58 2.19, Cu54 2.21, Cu59 2.22"}, "bader_charges_e": {"Cu59": 0.13, "Cu60": -0.1, "In65": 0.94, "C70": -0.42, "sum over the atoms from the gas": -0.15}, "work_function_eV": 4.4, "dipole_e_Å": 0.26, "other_bonds_since_the_reactants": "Cu54–C70, Cu58–C70, Cu61–In65 and Cu64–In65 formed"}]}, "structures": {"about": "Positions in Å of the reacting groups and the atoms that hold them, with the vacuum along +z. The slab is periodic in its plane, so two bonded atoms may be printed a cell apart. The minima and saddles are r²SCAN+rVV10's.", "the path's start": "Cu54 6.28 -0.73 12.13; Cu58 8.81 -0.73 12.13; Cu59 7.54 1.45 12.16; Cu60 6.28 3.64 12.15; Cu61 7.54 5.83 12.13; Cu64 8.81 3.64 12.16; In65 7.54 2.92 14.58; C66 9.40 3.98 15.15; H67 9.38 3.97 16.24; H68 9.43 5.02 14.81; H69 10.31 3.46 14.82; C70 7.54 0.78 15.13; H71 8.44 0.25 14.80; H72 6.66 0.24 14.79; H73 7.53 0.80 16.23; C74 5.69 3.99 15.16; H75 5.71 3.97 16.25; H76 5.68 5.03 14.83; H77 4.78 3.49 14.82", "the path's end": "Cu54 6.29 -0.72 12.21; Cu58 8.79 -0.71 12.20; Cu59 7.54 1.44 12.21; Cu60 6.29 3.65 12.15; Cu61 7.55 5.83 12.12; Cu64 8.80 3.64 12.13; In65 7.76 4.52 14.42; C66 8.97 3.15 15.61; H67 8.34 2.66 16.36; H68 9.72 3.75 16.13; H69 9.48 2.40 15.01; C70 7.56 -0.03 13.88; H71 8.44 -0.54 14.30; H72 6.69 -0.54 14.30; H73 7.56 0.98 14.32; C74 6.53 5.94 15.53; H75 6.67 5.81 16.61; H76 6.80 6.96 15.24; H77 5.48 5.77 15.28"}, "run_times": ["search for the step's paths with the learned potential PET-MAD and D3(BJ) (77 atoms): 1,680 s on 16 vCPUs (AMD EPYC).", "first guesses at the step's saddles with the learned potential PET-MAD and D3(BJ) (77 atoms): 442 s on 16 vCPUs (AMD EPYC).", "searches for saddles and their ends with a learned potential, and not DFT, 3 runs (77 atoms): 22 to 47 s each on one shared H100.", "turning groups about their bonds, with no energies: 2 s on 4 vCPUs (AMD EPYC).", "relaxations with a learned potential, and not DFT, 2 runs (77 atoms): 15 to 36 s each on one shared H100.", "checks of the proposed structures with the learned potential PET-MAD and D3(BJ), 2 runs (77 atoms): 17 to 64 s each on 8 vCPUs (Intel Xeon).", "r²SCAN+rVV10 relaxation in our DFT code, with the learned potential PET-MAD choosing the steps, 7 runs (64 to 77 atoms): 60 to 1,427 s each on 16 vCPUs (AMD EPYC, Intel Xeon).", "r²SCAN+rVV10 single point in our DFT code, with a search for lower electronic states, 9 runs (64 to 77 atoms): 388 to 1,627 s each on 16 vCPUs (AMD EPYC, Intel Xeon).", "r²SCAN+rVV10 relaxation of a molecule in our DFT code, with the learned potential PET-MAD choosing the steps (13 atoms): 16 s on 8 vCPUs (AMD EPYC).", "r²SCAN+rVV10 single point of a molecule in our DFT code, with a search for lower electronic states (13 atoms): 22 s on 8 vCPUs (AMD EPYC).", "r²SCAN+rVV10 search for saddles and their ends in our DFT code, with the learned potential PET-MAD choosing the steps (77 atoms): 2,268 s on 16 vCPUs (AMD EPYC).", "search for the lowest product with the learned potential PET-MAD and D3(BJ) (77 atoms): 494 s on 16 vCPUs (AMD EPYC).", "rev-vdW-DF2 single point of a molecule in our DFT code, with a search for lower electronic states (13 atoms): 30 s on 8 vCPUs (AMD EPYC).", "RPBE single point of a molecule in our DFT code, with a search for lower electronic states (13 atoms): 18 s on 8 vCPUs (AMD EPYC).", "rev-vdW-DF2 single point in our DFT code, with a search for lower electronic states (64 atoms): 186 s on 16 vCPUs (AMD EPYC).", "RPBE single point in our DFT code, with a search for lower electronic states (64 atoms): 213 s on 16 vCPUs (AMD EPYC).", "rev-vdW-DF2 single points on 2 structures in our DFT code, with a search for lower electronic states (77 atoms): 872 s on 16 vCPUs (AMD EPYC).", "RPBE single points on 2 structures in our DFT code, with a search for lower electronic states (77 atoms): 1,358 s on 16 vCPUs (Intel Xeon).", "r²SCAN+rVV10 force constants by finite differences in our DFT code, 3 runs (64 to 77 atoms): 257 to 2,981 s each on 16 vCPUs (AMD EPYC).", "r²SCAN+rVV10 force constants by finite differences in our DFT code (13 atoms): 418 s on 8 vCPUs (AMD EPYC)."]}